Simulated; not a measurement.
{"formula": "Sr3Pt7Zn2", "space_group": "R-3m", "property": "electric field gradients and quadrupole couplings", "method": {"name": "r²SCAN", "program": "dft", "known_error": "These runs use's own PAW data, which differ from the ground state's."}, "notes": ["The gradients are for atoms at rest. Vzz is the tensor's principal value of largest size. A coupling is the size of eQVzz/h, for the isotope's tabulated quadrupole moment Q (Stone, IAEA, INDC(NDS)-0833, 2021). A site's number counts its element's sites in the structure's order.", "Spin–orbit coupling is left out, which can move the gradients at and beside Pt. In our tests it moved some heavy elements' by next to nothing, and Bi's in Bi₂Se₃ by over half."], "caution": "Some of these results are doubtful; see the notes after them.", "structure": {"cell": {"a": 5.563, "c": 25.611}, "sites": [["Sr", "3a", 0, 0, 0], ["Sr", "6c", 0, 0, 0.1409], ["Pt", "3b", 0, 0, 0.5], ["Pt", "18h", 0.1661, 0.8339, 0.2546], ["Zn", "6c", 0, 0, 0.3335]], "relaxed_in": "r²SCAN", "starting_structure": "a calculated one from the Alexandria database"}, "values": {"sites": {"Sr1": {"Vzz_1e21_V_per_m2": 3.79, "asymmetry": 0.0, "isotope": "87Sr", "quadrupole_coupling_size_MHz": 27.9, "highest_NQR_line_MHz": 4.65}, "Sr2": {"Vzz_1e21_V_per_m2": -0.1, "asymmetry": 0.0, "isotope": "87Sr", "quadrupole_coupling_size_MHz": 0.752, "highest_NQR_line_MHz": 0.125}, "Pt1": {"Vzz_1e21_V_per_m2": -23.6, "asymmetry": 0.0, "Vzz_axis": "along c"}, "Pt2": {"Vzz_1e21_V_per_m2": -27.1, "asymmetry": 0.15, "Vzz_axis": "at 43° to its shortest bond (to Zn)"}, "Zn": {"Vzz_1e21_V_per_m2": -8.02, "asymmetry": 0.0, "isotope": "67Zn", "quadrupole_coupling_size_MHz": 23.7, "highest_NQR_line_MHz": 7.1}}}, "ground_state": {"method": "r²SCAN", "program": "dft", "energy_above_hull_meV_per_atom": 6, "magnetic_order": "none"}, "notes_on_the_results": {"notes": ["By Löwdin's projections in the DFT code, Pt1's d orbitals hold 9.07 electrons, and dxy + dx²−y² − (dxz + dyz)/2 − dz² is +0.15, with z along the axis of Vzz; Pt2's d orbitals hold 9.13 electrons, and dxy + dx²−y² − (dxz + dyz)/2 − dz² is +0.14, with z along the axis of Vzz. These counts move charge from anions to cations, so they compare only between sites with like neighbours, and to about 0.03 electron. A positive imbalance makes Vzz more positive, but uneven p orbitals, which aren't counted, often outweigh it.", "The gradient at Pt1 and Pt2 is what is left of large parts that cancel.", "At Sr1, Sr2 and Zn, a coarser mesh of k-points may change the gradient by up to a quarter, or by 0.04 × 10²¹ V/m² where it is small.", "We haven't compared a gradient at Pt1 and Pt2 with measurement, so the known error doesn't cover it."]}, "run_times": {"this_property": ["r²SCAN single point with electric field gradients (12 atoms, 864 k-points): 26 s on 4 vCPUs (AMD EPYC).", "r²SCAN single point with electric field gradients on a coarser k-mesh as a check (12 atoms, 392 k-points): 49 s on 4 vCPUs (Intel Xeon).", "r²SCAN single point (12 atoms, 392 k-points): 31 s on 4 vCPUs (AMD EPYC).", "Together these used 7.1 vCPU-minutes."]}}